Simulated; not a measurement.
{"formula": "MoO3", "space_group": "Pna2_1", "property": "dielectric response", "method": {"name": "r²SCAN perturbation theory, at 0 K", "program": "dft", "known_error": "In our tests against measurements, in r²SCAN, electronic permittivities over 5, in transition metals' compounds, were typically 16% too high (12 crystals), and static ones over 40 were from 6 to 130% too high, the largest worst (8, mostly measured at room temperature)."}, "notes": ["The indices and the reflectance, at normal incidence, hold well below the gap and above the vibrations, and the polarisability is by Clausius and Mossotti's relation. A single permittivity is a mean over directions, and the single index and the reflectance follow from the mean electronic permittivity. The principal indices are listed lowest first, and the birefringence is their spread.", "Tensors have x along a and y in the plane of a and b, and a Born tensor is that of the atom at its site's listed position, with a row for each direction of the field. An element's sites are numbered in the structure's order.", "The listed frequencies are harmonic, at Γ and transverse, with each degenerate set given once. Stability away from Γ wasn't calculated.", "The static permittivity is for a cell that keeps its shape, so it leaves out any part from a piezoelectric strain.", "The remaining notes are on the crystal's structure and ground state.", "The gap in r²SCAN is typically 20 to 30% too narrow, by our tests."], "structure": {"cell": {"a": 5.587, "b": 5.423, "c": 7.163}, "sites": [["Mo", "4a", 0.0834, 0.006, 0], ["O", "4a", 0.0083, 0.9309, 0.2479], ["O", "4a", 0.1987, 0.2867, 0.4594], ["O", "4a", 0.2488, 0.271, 0.0362]], "relaxed_in": "r²SCAN", "starting_structure": "a calculated one from the Materials Project"}, "values": {"static_permittivity": 48.4, "electronic_permittivity": 5.3, "ionic_permittivity": 43.1, "refractive_index": 2.3, "principal_refractive_indices": [2.087, 2.219, 2.573], "birefringence": 0.486, "reflectance_below_the_gap": 0.155, "electronic_polarisability_Å3_per_formula_unit": 7.63, "static_permittivity_tensor": [[9.69, 0, 0], [0, 10.3, 0], [0, 0, 125]], "electronic_permittivity_tensor": [[4.35, 0, 0], [0, 4.92, 0], [0, 0, 6.62]], "born_charges_e": [{"site": "Mo", "mean": 7.5, "tensor": [[5.6, 0.32, -0.03], [-0.46, 7.01, 0.81], [-0.05, -1.47, 9.9]]}, {"site": "O1", "mean": -3.24, "tensor": [[-1.2, -0.09, 0.9], [0.01, -0.92, 0.15], [1.87, 0.16, -7.59]]}, {"site": "O2", "mean": -2.13, "tensor": [[-2.28, -1.69, -0.19], [-2.06, -2.93, -0.23], [-0.22, -0.19, -1.17]]}, {"site": "O3", "mean": -2.14, "tensor": [[-2.12, -1.65, -0.15], [-1.9, -3.17, -0.21], [-0.07, -0.04, -1.14]]}], "infrared_active_frequencies_cm-1": [59, 77, 130, 141, 178, 180, 205, 217, 234, 246, 268, 279, 283, 307, 311, 319, 344, 349, 354, 355, 398, 424, 447, 491, 544, 757, 770, 840, 859, 904, 912, 940, 1029], "permittivity_that_each_adds": [0.0, 0.62, 4.83, 27.9, 1.22, 0.01, 0.03, 2.98, 0.03, 0.0, 0.16, 0.19, 0.21, 0.28, 0.0, 0.0, 0.01, 0.01, 0.15, 0.47, 0.02, 0.01, 0.18, 0.0, 2.27, 0.04, 0.95, 0.49, 0.0, 0.01, 0.0, 0.0, 0.0], "other_optical_frequencies_cm-1": [70, 90, 105, 265, 274, 298, 359, 409, 418, 499, 769, 1015], "highest_polar_longitudinal_frequency_cm-1": 1029}, "measured": ["Measured on MoO3 (Pnma): electronic permittivity 5 (300 K, average over directions).", "Measured on MoO3 (Pnma): electronic permittivity 5.31.", "Measured on MoO3 (Pnma): highest zone-centre phonon 1004 cm⁻¹ (298 K, b_u Mo-O stretch, infrared).", "Measured on MoO3 (α, orthorhombic, Pnma): highest zone-centre phonon 995 cm⁻¹ (powder, Raman-active modes only, Raman scattering).", "Measured on MoO3 (orthorhombic alpha, Pnma): highest zone-centre phonon 996 cm⁻¹ (300 K, micro-Raman).", "Measured on MoO3 (Pnma): refractive index 2.3.", "Measured on MoO3 (Pnma): static permittivity 17 (at 1 kHz).", "Measured on MoO3 (Pnma): static permittivity 18 (298 K, at 1-40 kHz).", "Measured on MoO3 (Pnma): static permittivity 35 (298 K)."], "ground_state": {"method": "r²SCAN", "program": "dft", "energy_above_hull_meV_per_atom": 0, "magnetic_order": "none"}, "notes_on_the_results": {"notes": ["Of the 43.1 that the ions add to the mean permittivity, 27.9 comes from the vibration at 141 cm⁻¹ (kinetic energy 66% O and 34% Mo) and 4.83 from that at 130 cm⁻¹ (63% Mo and 37% O). The lowest vibration that adds 0.1 or more is at 77 cm⁻¹ (93% O), and adds 0.62. The polar vibrations' mean frequency, weighted by what each adds and taken over inverse squares, is 150 cm⁻¹.", "The lowest optical vibration's kinetic energy is 88% O and 12% Mo, and the highest one's 97% O.", "The remaining notes are on the crystal's structure and ground state.", "The crystal's relaxation began in space group Pc with 16 atoms in the primitive cell, and ended within 0.03 Å of the higher symmetry of space group Pna2_1."]}, "run_times": {"this_property": ["r²SCAN DFPT Γ-point phonons, permittivity and Born charges with their ground state (16 atoms, 72 k-points, further k-points of its own for the field's response): 53 s on 16 vCPUs (AMD EPYC).", "r²SCAN DFPT Γ-point phonons with their ground state (16 atoms, 280 k-points): 2.0 min on 16 vCPUs (AMD EPYC).", "Together these used 47 vCPU-minutes."]}}